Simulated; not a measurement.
{"formula": "C12H18MnO14S2", "space_group": "P-1", "property": "orbital make-up of the electronic states", "method": {"name": "r²SCAN+U+rVV10 (U = 1.7 eV on Mn), with Löwdin's projections of the states", "program": "our DFT code", "known_error": "In our tests on eleven compounds of Cr to Ni, VASP's U, which acts on other orbitals than our DFT code's, gave the d states 1 to 9 points more of the valence edge, in one made the lowest empty state another band's, and moved the d states' centre up by up to 0.4 eV and the anion's p down by up to 0.6 in the five where those were compared, while another choice of orbitals often changes a share by 10 to 60% of itself."}, "notes": ["Our DFT code projects the states on free atoms' orbitals, made orthogonal by Löwdin's method, and our own script averages over energy, so counts and shares are approximate.", "A shell's centre is the mean energy of the middle 80% of its filled states, over all its element's atoms, and its marks are the means around their 10% and 90% points. Its count includes its share of the bonds, so a formally empty shell has one too.", "Energies are from the valence-band top, and states are counted down to −12 eV. A shell may have gaps between its marks, so its centre is a mean and needn't be a level. Weight in a distant band can pull a mark far out, and the centre too.", "The U lowers the filled states of the shell that it acts on and raises the empty ones, so these figures depend on its size.", "The shares of the highest filled and the lowest empty state are means over any states that are degenerate with them. Those within 0.3 eV can differ, since a flatter band nearby can outweigh that state.", "The rest of the states lies in shells that aren't named, such as most elements' outer s, or in no orbital, as between the atoms. Most metals' empty p shells aren't projected on, so their neighbours' counts and shares take in part of that weight.", "The remaining notes are on the crystal's structure and ground state.", "In our tests on oxides of divalent Mn or Ni, the gap in r²SCAN with a U was mostly too narrow, by up to 1.8 eV.", "r²SCAN+U+rVV10 can choose the wrong magnetic order, or give one to a crystal that really has none."], "caution": "Some of these results are doubtful; see the notes after them.", "values": {"filled_shells": {"Mn 3d": {"electrons_per_atom": 5.2, "centre_eV": -1.83, "lower_mark_eV": -5.0, "upper_mark_eV": -0.1}, "H 1s": {"electrons_per_atom": 0.4, "centre_eV": -7.94, "lower_mark_eV": -10.4, "upper_mark_eV": -4.8}, "C 2p": {"electrons_per_atom": 2.5, "centre_eV": -5.87, "lower_mark_eV": -10.4, "upper_mark_eV": -1.5}, "O 2p": {"electrons_per_atom": 4.9, "centre_eV": -4.8, "lower_mark_eV": -9.0, "upper_mark_eV": -2.1}, "S 3p": {"electrons_per_atom": 3.7, "centre_eV": -4.09, "lower_mark_eV": -7.8, "upper_mark_eV": -1.7}}, "shares_within_0.3_eV_of_the_valence_band_top_percent": {"Mn 3d": 67, "O 2p": 25, "H 1s": 1, "the rest": 7}, "shares_within_0.3_eV_of_the_conduction_band_bottom_percent": {"C 2p": 60, "O 2p": 24, "S 3p": 12, "the rest": 3}, "shares_of_the_highest_filled_state_percent": {"Mn 3d": 66, "O 2p": 26, "H 1s": 1, "the rest": 6}, "shares_of_the_lowest_empty_state_percent": {"C 2p": 60, "O 2p": 25, "S 3p": 12, "the rest": 3}, "other_spins_edge_below_the_valence_band_top_eV": 1.02, "other_spins_edge_above_the_conduction_band_bottom_eV": 0.0, "top_and_bottom_have_opposite_spins": false}, "structure": {"cell": {"a": 6.432, "b": 8.048, "c": 9.721, "alpha": 65.9, "beta": 86.64, "gamma": 79.98}, "sites": [["Mn", "1a", 0, 0, 0], ["H", "2i", -0.0042, 0.4672, 0.7415], ["H", "2i", 0.0759, 0.0703, 0.2548], ["H", "2i", 0.1243, 0.0321, 0.7074], ["H", "2i", 0.2422, 0.55, 0.9009], ["H", "2i", 0.3315, 0.1746, 0.0144], ["H", "2i", 0.3053, 0.74, 0.1816], ["H", "2i", 0.2906, 0.1583, 0.4319], ["H", "2i", 0.3227, 0.7155, 0.031], ["H", "2i", 0.3595, 0.1476, 0.8612], ["C", "2i", 0.1257, 0.5429, 0.6997], ["C", "2i", 0.2558, 0.5872, 0.7811], ["C", "2i", 0.3997, 0.7119, 0.5418], ["C", "2i", 0.4133, 0.6847, 0.6925], ["C", "2i", 0.4383, 0.2509, 0.2371], ["C", "2i", 0.4715, 0.2027, 0.5912], ["O", "2i", 0.0248, 0.9754, 0.786], ["O", "2i", 0.2216, 0.7262, 0.1072], ["O", "2i", 0.269, 0.1283, 0.9502], ["O", "2i", 0.2837, 0.1731, 0.3159], ["O", "2i", 0.3116, 0.1374, 0.5741], ["O", "2i", 0.4614, 0.2712, 0.1044], ["O", "2i", 0.4774, 0.8012, 0.2855], ["S", "2i", 0.1917, 0.6207, 0.5147]], "relaxed_in": "r²SCAN+U+rVV10 (U = 1.7 eV on Mn)", "starting_structure": "a measured one from the Crystallography Open Database"}, "ground_state": {"method": "r²SCAN+U+rVV10", "program": "our DFT code", "energy_above_hull_meV_per_atom": 106, "magnetic_order": "ferromagnetic", "kind_of_order_is_decided_in_this_method": false}, "notes_on_the_results": {"notes": ["What a shell has below the lowest energy that is counted, as in the 2s bands of N, O and F, is left out, so its count can be short. That limit may run through a band here, so the marks and centres of H 1s and C 2p may depend on it.", "The remaining notes are on the crystal's structure and ground state.", "Its volume ends 8% smaller than in the measured structure from which it began. The calculation leaves out thermal and zero-point expansion.", "The magnetic order is undecided, since the lowest states are too close to rank with confidence."]}, "run_times": {"this_property": ["Our DFT code, r²SCAN+U+rVV10 single point with density of states (47 atoms, 48 k-points, 504-point k-mesh for the density of states, spin-polarised): 5.3 min on 16 vCPUs (AMD EPYC)."]}}